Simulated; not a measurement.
{"formula": "MnF2", "space_group": "P4_2/mnm", "property": "sound speeds, the Debye temperature, and rough estimates of the thermal conductivity", "method": {"name": "Christoffel's equation for sound, starting from the crystal as relaxed in MS2", "program": "VASP 6.6.1", "run_in": "MS2", "by_quantity": ["Debye temperature, longitudinal speed of sound, transverse speed of sound: MS2, from the elastic constants"], "in_general": "The elastic constants, from strained cells in the ground state's own method, give the speeds and the Debye temperature. Cahill's model gives the conductivity of a glass, and Slack's formula a rough one for the crystal, with no scattering calculated and the anharmonicity guessed from Poisson's ratio. In our test on 51 measured crystals, with r²SCAN's elastic constants, Slack's was typically off by a factor of 2.6, either way. The ground state's own program gives the stresses. Our own scripts fit the elastic constants to them, and apply the published formulas."}, "values": {"longitudinal_sound_speed_of_a_polycrystal_in_km/s": 5.76, "shear_sound_speed_of_a_polycrystal_in_km/s": 2.64, "Debye_mean_of_the_sound_speeds_in_km/s": 2.89, "highest_sound_speed_in_any_direction_in_km/s": 6.46, "lowest_sound_speed_in_any_direction_in_km/s": 1.56, "acoustic_impedance_of_a_polycrystal_in_MRayl": 22.5, "Debye_temperature_from_the_elastic_constants_in_K": 364, "least_lattice_thermal_conductivity_at_300_K_by_Cahill's_model_in_W/(m_K)": 0.96, "lattice_thermal_conductivity_at_300_K_by_Slack's_formula_in_W/(m_K)": 2.0}, "structure": {"cell": {"a": 4.881, "c": 3.312}, "sites": [["Mn", "2a", 0, 0, 0], ["F", "4f", 0.3054, 0.3054, 0]], "relaxed_in": "MS2", "starting_structure": "a measured one from the Crystallography Open Database"}, "notes_on_the_results": {"notes": ["Sound, from the elastic constants by VASP's MS2: in a polycrystal 5.76 km/s lengthwise and 2.64 in shear, from a bulk modulus of 93.2 GPa, a shear modulus of 27.4 GPa and a density of 3.91 g/cm³. Its acoustic impedance is 22.5 MRayl.", "The three waves' speeds in km/s are 5.15, 4.16 and 2.59 along a; 6.46, 2.59 and 2.59 along c. Over all directions they range from 1.56 to 6.46.", "Debye temperature: 364 K, from a mean speed of 2.89 km/s, which is over the single crystal's directions and weights the slowest waves most.", "Cahill's model gives 0.96 W/(m K) at 300 K for the conductivity that its lattice would have as a glass, which is roughly the least that it could have.", "Slack's formula gives 2 W/(m K) at 300 K, for 6 atoms in the primitive cell and a Grüneisen parameter of 2.27, which is only guessed from Poisson's ratio, 0.37. No scattering of phonons was calculated."]}, "run_times": {"this_calculation": ["The learned potential PET-OMat, finite-difference Hessian to precondition DFT's relaxation, 5 runs (6 atoms): 9 s each on 4 vCPUs (Intel Xeon), summing to 45 s.", "VASP, MS2 relaxation in a fixed cell for the elastic constants, 5 runs (6 atoms, 216 k-points, spin-polarised, 3 steps): 4.2 to 8.6 min each on 16 vCPUs, summing to 31 min.", "Together these used 8.2 vCPU-hours."]}}